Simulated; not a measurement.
{"formula": "Sr6ScAl(BO3)6", "space_group": "R-3", "property": "point defect", "of": {"defect": "Zr on Sc's site"}, "method": {"name": "r²SCAN supercell at one k-point, searched from several starting structures in PBEsol, corrected for its size, and set against HSE06's band edges", "program": "VASP 6.6.1, with our DFT code for the band edges and the permittivity, and pydefect 0.10.1 for the correction"}, "notes": ["Charges from +1 to −1 were calculated, in a supercell of 128 atoms whose images lie 12.0 Å apart. There, at one mean-value k-point, away from Γ, VASP relaxed eleven defect structures with PBEsol, and then, with r²SCAN, the best at each charge that the defect held. A relaxation stops, often at its first step in the second functional, once it is predicted to gain under 4 meV more in the first or 8 meV in the second, and that gain is counted. One that runs out of steps may have up to 50 meV left. The size correction (after Kumagai and Oba) uses a static permittivity of 9.9 to 10.5 by axis.", "Only the nearest neighbours are listed, so longer bonds may be left out.", "The remaining notes are on the crystal's structure and ground state.", "The gap in r²SCAN is typically 20 to 30% too narrow, by our tests."], "caution": "Some of these results are doubtful; see the notes after them.", "structure": {"cell": {"a": 12.04, "c": 9.002}, "sites": [["Sr", "18f", 0.0401, 0.4727, 0.305], ["Sc", "3a", 0, 0, 0], ["Al", "3b", 0, 0, 0.5], ["B", "18f", 0.056, 0.1864, 0.2388], ["O", "18f", 0.0108, 0.2643, 0.1914], ["O", "18f", 0.0279, 0.8754, 0.1428], ["O", "18f", 0.0439, 0.1501, 0.3862]], "relaxed_in": "r²SCAN", "starting_structure": "a calculated one from the Materials Cloud three-dimensional crystals database, as copied in the data set Massive Atomic Diversity"}, "values": {"stable_charges": null, "transition_levels": null, "formation_energy_with_fermi_level_at_valence_band_top_eV": null, "formation_energy_with_fermi_level_in_mid_gap_eV": null}, "ground_state": {"method": "r²SCAN", "program": "our DFT code", "energy_above_hull_meV_per_atom": 0, "magnetic_order": "none"}, "notes_on_the_results": {"notes": ["The band edges are HSE06's, by our DFT code, 6.9 eV apart. Aligned by the mean electrostatic potential, HSE06's valence-band top lies 0.85 eV below r²SCAN's, and its conduction-band bottom 0.62 eV above r²SCAN's, whose gap is 5.41 eV with the supercell's settings. Unless it is said below, a deep level stays put while those edges move, so its depth changes by that edge's shift.", "The defect's levels aren't settled, since at a charge of −1 a run didn't finish or didn't settle.", "The study goes on without counting those runs of the defect, so none of the numbers below is settled. As the Fermi level rises through the gap, the defect's charge goes from +1 to 0, then −1. (+1/0) lies 5.27 eV above the valence-band top and 1.62 eV below the conduction-band bottom. (0/−1) lies 5.99 eV above the valence-band top and 0.90 eV below the conduction-band bottom. A missing state could only deepen the donor level.", "At a charge of +1, it has 6 O at 2.10 Å, where Sc had 6 O at 2.13 Å. At a charge of 0, with one unpaired electron and 90% of the atoms' spin on one Zr, it has 6 O at 2.16 to 2.24 Å, where Sc had 6 O at 2.13 Å. At a charge of −1, it has 6 O at 2.11 to 2.35 Å and 1 B at 2.35 Å, where Sc had 6 O at 2.13 Å, and lies 0.3 Å off the site.", "Formation energy, not settled: −0.84 eV with the Fermi level in mid-gap (−4.28 eV at the valence-band top and 0.09 eV at the conduction-band bottom), under the conditions of growth that favour the defect most, with chemical potentials, counted from the elements at 0 K, of −2.56 eV for Zr and −4.01 eV for Sc, in equilibrium with solid SrAl₁₂O₁₉ from the Materials Project, solid Sr₃(BO₃)₂ from the Materials Project, solid SrAlB₃O₇ (structure by analogy), solid ZrB₂ from the Materials Project and solid SrZr(BO₃)₂ from OQMD. Where the energy is below zero, the defect would form until it had moved the Fermi level.", "At a charge of 0 the defect can capture a hole from the valence-band top, which frees 5.27 eV. Its luminescence isn't settled, since its levels aren't, so these numbers are only for information. The atoms then move, by 1.9 amu^½ Å in mass-weighted distance, and give 1.24 eV to phonons, so the emission peaks at 4.03 eV. Of that relaxation, 0.39 eV is the correction for the cell's size, mostly for the ions' polarisation beyond it. The motion and its forces are only those within the cell. By the forces that set off that motion, the phonons' mean energy is 86 meV, and so the Huang–Rhys factor is 15. That makes the band 0.77 eV wide at half its height in the cold, and 0.80 eV at 300 K. The two states' parabolas cross 3.3 eV up, which is the classical barrier to capture without light. Any error in HSE06's gap passes into these energies.", "At a charge of −1 at least one starting structure didn't settle, or rearranged the whole cell, and is left out. Where Zr has a partly filled d or f shell, its levels are less sure, since r²SCAN misplaces such a shell."], "on_the_method": {"known_error": "Twenty donors' levels were 0.15 eV from measured ones on average, but the seven deeper than 0.1 eV were 0.4 off and the worst 1.4; formation energies were 0.5 eV off for Schottky and Frenkel pairs, nearly all in halides, and a like calculation of neutral oxygen vacancies was 0.8 eV off."}}, "run_times": {"this_property": ["Our DFT code, r²SCAN single point (32 atoms, 3×3×3 k-mesh): 7 s on 4 vCPUs (Intel Xeon 6975P-C).", "Our DFT code, HSE06 single point with band energies (32 atoms, 3×3×3 k-mesh, bands at 4 k-points): 2.0 min on 16 vCPUs (AMD EPYC).", "Our DFT code, r²SCAN single point with band energies (32 atoms, 4×4×4 k-mesh, bands at 4 k-points): 4 s on 16 vCPUs (AMD EPYC).", "Our DFT code, r²SCAN DFPT Γ-point phonons, permittivity and Born charges with their ground state (32 atoms, 3×3×3 k-mesh, further k-points of its own for the field's response): 55 s on 16 vCPUs (AMD EPYC).", "pydefect, finite-size charge corrections, 11 runs: 2 to 3 s each on 4 vCPUs (AMD EPYC), summing to 32 s.", "Its runs, timed or not, include those on the perfect crystal, and any on an element, but not those behind its hull of competing phases."]}}